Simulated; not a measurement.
{"formula": "ZnInGaO4", "space_group": "R3m", "property": "a dopant's or impurity's charge states, levels and formation energy", "of": {"defect": "Er on Ga's site"}, "series": ["Guests on Ga's site in ZnInGaO4 (R3m)", "Er on Ga's site in different crystals"], "results": {"r²SCAN": {"method": {"name": "r²SCAN supercell at one k-point, searched from several starting structures in PBEsol, corrected for its size, and set against HSE06's band edges, with the energies of the states that are stable or nearly so from a larger supercell of 175 atoms, with the 4f electrons of Er held in the core, as many as Er³⁺ has", "program": "VASP 6.6.1 for the supercells and the alignment of the band edges, and our DFT code for the host's permittivities, gap in HSE06 and competing phases, with our own scripts for the search, the relaxations and the size correction", "known_error": "As it's run here, against 16 measured levels of s and p elements on a site (12 in Si or Ge), this method was 0.09 eV off on average, or 7% of the gap (34% at worst), where guessing mid-gap is 31% off. That passed our mark. It gave no value for 2 more. The tests of the method as it's run here weren't blind: the calculation, and our rules for which values count, were refined after results on those cases had been seen, though nothing was fitted to them. Any level at which the 4f shell of Er gains or loses an electron is missing, and so is any charge that needs one. Formation energies were checked only for 8 interstitial 3d metals in Si, and were 0.43 eV (16%) from measured ones on average, and mostly too low.", "formation_energies": "They are VASP's, all raised by 0.37 eV, which is our DFT code's difference from it on single points at a charge of 0, each with its own elements. That is because VASP's PAW files here are lighter. The codes' difference can change with the guest's valence and bonds, so at another charge most of that shift may not apply."}, "values": {"host_band_gap_in_HSE06_eV": 3.03, "stable_charges": [0], "transition_levels": [], "formation_energy_with_fermi_level_at_valence_band_top_eV": {"0": 1.12}, "formation_energy_with_fermi_level_in_mid_gap_eV": 1.12, "growth_for_these_energies": {"favours_the_defect": "most", "chemical_potentials_from_elements_at_0_K_eV": {"Er": -8.03, "Ga": -3.76}, "in_equilibrium_with": ["the phases into which the crystal would decompose, in its place", "solid ZnO from the Materials Project", "solid ZnGa₂O₄ from the Materials Project", "solid Er₃Ga₅O₁₂ from the Materials Project"]}}, "bader_charges": {"method": "Bader's partition of r²SCAN's density in our DFT code, on VASP's structures and spins, in units of e. They are usually much smaller than formal charges.", "by_the_cell's_charge": {"0": {"guest": 2.14, "atom_that_it_replaces": 1.99, "nearest_neighbours": [{"element": "O", "count": 5, "mean_charge": -1.35, "in_the_perfect_crystal": -1.33}]}}}, "second_code": {"method": "Our DFT code repeated the stable states in r²SCAN as single points on VASP's structures and spins, with its own PAW files and its own energies of the elements. It then searched each for a lower electronic state, with the spin free and the atoms held. The structures, the band edges, any change in a larger supercell and any hydrogen-like estimate are taken from the first calculation, so those aren't checked. For a localised carrier only the closed shell at its structure was repeated, since its energy is taken from that.", "formation_energy_from_the_elements_in_mid_gap": {"VASP_eV": -3.53, "dft_eV": -3.16, "difference_as_percent": 10.6}, "search_by_charge": {"0": "It found no state more than 0.05 eV lower."}}}, "HSE06": {"method": {"name": "HSE06 supercell at one k-point, with the atoms relaxed from where r²SCAN left them after a search in PBEsol, and corrected for its size, with r²SCAN's changes of energy in a larger supercell of 175 atoms, with the 4f electrons of Er held in the core, as many as Er³⁺ has", "program": "Our DFT code, after the semilocal runs in VASP 6.6.1, with our own scripts for the search, the relaxations and the size correction", "known_error": "As it's run here, against 18 measured levels of s and p elements on a site (13 in Si or Ge), this method was 0.08 eV off on average, or 9% of the gap (36% at worst), and mostly too high, where guessing mid-gap is 32% off. That passed our mark. The tests of the method as it's run here weren't blind: the calculation, and our rules for which values count, were refined after results on those cases had been seen, though nothing was fitted to them. Any level at which the 4f shell of Er gains or loses an electron is missing, and so is any charge that needs one."}, "values": {"host_band_gap_eV": 3.06, "stable_charges": null, "transition_levels": [{"charges": "+2/0", "above_valence_band_eV": null, "below_conduction_band_eV": null}]}}, "DD-RSH-CAM": {"method": {"name": "DD-RSH-CAM supercell at one k-point, with the atoms relaxed from where r²SCAN left them after a search in PBEsol, and corrected for its size, with r²SCAN's changes of energy in a larger supercell of 175 atoms, with the 4f electrons of Er held in the core, as many as Er³⁺ has", "program": "Our DFT code, after the semilocal runs in VASP 6.6.1, with our own scripts for the search, the relaxations and the size correction", "known_error": "As it's run here, against 16 measured levels of s and p elements on a site (13 in Si or Ge), this method was 0.10 eV off on average, or 10% of the gap (42% at worst), and mostly too high, where guessing mid-gap is 31% off. That passed our mark. It gave no value for 2 more. The tests of the method as it's run here weren't blind: the calculation, and our rules for which values count, were refined after results on those cases had been seen, though nothing was fitted to them. Any level at which the 4f shell of Er gains or loses an electron is missing, and so is any charge that needs one."}, "values": {"host_band_gap_eV": 4.49, "stable_charges": null, "transition_levels": [{"charges": "+2/0", "above_valence_band_eV": null, "below_conduction_band_eV": null}]}}}, "agreement": "This defect has settled charges or levels only in r²SCAN, so no other functional confirms them.", "formation_energy_from_the_elements_in_mid_gap": {"about": "The guest comes from its element at 0 K, and any atom that it replaces returns to its own, so no compound limits their chemical potentials. The Fermi level is in the middle of HSE06's gap, and each method has its own lowest charge there. The elements have r²SCAN's structures and magnetic orders in each method, but for weak moments and moves worth under 0.05 eV, and any change that r²SCAN found in a larger supercell is added in each. Unless it's noted otherwise, the r²SCAN and rev-vdW-DF2 values are VASP's, shifted by our DFT code's difference from it on single points in r²SCAN. The HSE06 value comes from the same code and supercells as its levels, with no dispersion forces. The rev-vdW-DF2 value comes from single points in VASP on r²SCAN's structures and spins, at each charge within 0.5 eV of the lowest in r²SCAN. HSE06's and rev-vdW-DF2's formation energies haven't been checked against measurements. The shift of VASP's values is 0.37 eV upwards. The 4f electrons of Er are held in the core, in the metal too, which may move all these values alike by some tenths of an eV.", "r²SCAN": {"program": "VASP, shifted towards our DFT code", "charge": 0, "energy_eV": -3.16}, "HSE06": {"program": "our DFT code", "charge": 0, "energy_eV": -3.02, "by_charge_with_fermi_level_at_valence_band_top_eV": {"0": -3.02}}, "rev-vdW-DF2": {"program": "VASP, shifted towards our DFT code", "charge": 0, "energy_eV": -2.86}, "agreement": {"on_the_sign": "they agree", "spread_eV": 0.3, "spread_as_percent_of_the_mean_size": 10}}, "explaining_quantities": {"about": "These are for the first supercell, and the charges that came out stable, except those whose energy is only an estimate. Each functional relaxes from the last one's structure, and stops once it's predicted to gain under 8 meV more (16 in r²SCAN, after its first step), so distances may be a few hundredths of an Å off its own minimum, or still the last one's. One k-point can split bonds that should be equal, by as much as 6% for a soft centre in a narrow gap, and so a splitting of that size doesn't show a real distortion. A guest's move off its site may be false too. Orbitals are Kohn–Sham ones at the supercell's one k-point, which misses the band edges, and count from that functional's own valence-band top with no correction for the cell's charge, so they aren't transition levels. The nearest atoms needn't all be bonded.", "host_band_edges_on_r²SCAN's_structure_with_the_mean_potentials_aligned": {"r²SCAN": {"valence_band_top_eV": 0.0, "conduction_band_bottom_eV": 1.76}, "HSE06": {"valence_band_top_eV": -0.96, "conduction_band_bottom_eV": 2.07}}, "host_static_permittivity_in_r²SCAN_principal_values": [9.4, 9.4, 13.0], "r²SCAN": {"moments_and_shares": "within VASP's atomic spheres", "nearest_atoms_of_the_replaced_atom_Å": {"O": [1.91, 1.91, 1.91, 1.95, 1.97]}, "by_charge": {"+1": {"is_settled": false, "nearest_atoms_Å": {"O": [2.07, 2.08, 2.12, 2.14, 2.21]}, "guest_off_its_site_Å": 0.01, "largest_move_of_a_host_atom_Å": 0.35, "percent_of_the_trapped_carrier_on_the_guest": 1}, "0": {"nearest_atoms_Å": {"O": [2.1, 2.1, 2.1, 2.16, 2.19]}, "guest_off_its_site_Å": 0.04, "largest_move_of_a_host_atom_Å": 0.26, "the_cell's_moment_μB": 0, "highest_filled_orbital": {"eV": -0.09, "percent_on_the_guest": 0}, "lowest_empty_orbital": {"eV": 2.85, "percent_on_the_guest": 1}}}}, "HSE06": {"moments_and_shares": "Hirshfeld's and Voronoi's, in our DFT code", "nearest_atoms_of_the_replaced_atom_Å": {"O": [1.91, 1.91, 1.91, 1.95, 1.97]}, "by_charge": {"+2": {"is_settled": false, "nearest_atoms_Å": {"O": [2.09, 2.1, 2.16, 2.18, 2.3]}, "guest_off_its_site_Å": 0.18, "largest_move_of_a_host_atom_Å": 0.81, "the_cell's_moment_μB": 0, "highest_filled_orbital": {"eV": -0.08, "percent_on_the_guest": 0}, "lowest_empty_orbital": {"eV": 4.08, "percent_on_the_guest": 1}}, "0": {"is_settled": false, "nearest_atoms_Å": {"O": [2.1, 2.11, 2.11, 2.17, 2.19]}, "guest_off_its_site_Å": 0.05, "largest_move_of_a_host_atom_Å": 0.27, "the_cell's_moment_μB": 0, "highest_filled_orbital": {"eV": -0.09, "percent_on_the_guest": 0}, "lowest_empty_orbital": {"eV": 4.17, "percent_on_the_guest": 1}}}}, "DD-RSH-CAM": {"moments_and_shares": "Hirshfeld's and Voronoi's, in our DFT code", "nearest_atoms_of_the_replaced_atom_Å": {"O": [1.91, 1.91, 1.91, 1.95, 1.96]}, "by_charge": {"+2": {"is_settled": false, "nearest_atoms_Å": {"O": [2.09, 2.11, 2.16, 2.18, 2.29]}, "guest_off_its_site_Å": 0.16, "largest_move_of_a_host_atom_Å": 0.78, "the_cell's_moment_μB": 0, "highest_filled_orbital": {"eV": 0.01, "percent_on_the_guest": 0}, "lowest_empty_orbital": {"eV": 5.56, "percent_on_the_guest": 1}}, "0": {"is_settled": false, "nearest_atoms_Å": {"O": [2.11, 2.11, 2.12, 2.18, 2.19]}, "guest_off_its_site_Å": 0.04, "largest_move_of_a_host_atom_Å": 0.27, "the_cell's_moment_μB": 0, "highest_filled_orbital": {"eV": -0.04, "percent_on_the_guest": 0}, "lowest_empty_orbital": {"eV": 5.64, "percent_on_the_guest": 1}}}}}, "structure": {"host": {"relaxed_in": "r²SCAN", "relaxed_by": "our DFT code", "cell": {"a": 3.311, "c": 25.765}, "sites": [["Zn", "3a", 0, 0, 0], ["In", "3a", 0, 0, 0.2157], ["Ga", "3a", 0, 0, 0.4317], ["O", "3a", 0, 0, 0.0977], ["O", "3a", 0, 0, 0.3553], ["O", "3a", 0, 0, 0.5074], ["O", "3a", 0, 0, 0.9235]], "starting_structure": "a calculated one from the Materials Project"}, "defect_in_r²SCAN": {"supercell_vectors_Å": [[-4.966, -8.601, 0.0], [4.966, -8.601, 0.0], [-1.655, -4.779, 8.588]], "the_16_nearest_atoms_from_the_guest_by_charge_Å": {"+1, not settled": [["O", -1.79, 1.04, -0.03], ["O", 0.0, -2.08, -0.02], ["O", 0.02, 0.01, 2.12], ["O", 1.83, 1.07, -0.28], ["O", 0.02, 0.01, -2.21], ["Zn", 1.72, 1.0, -2.41], ["Zn", 0.02, -1.97, -2.54], ["Zn", -1.7, 0.99, -2.56], ["Ga", -1.67, -2.9, 0.04], ["Ga", -3.35, 0.0, 0.02], ["Ga", -1.69, 2.9, 0.01], ["Ga", 1.67, -2.91, 0.03], ["Ga", 3.39, -0.01, 0.0], ["Ga", 1.68, 2.95, 0.02], ["In", -1.67, 0.97, 3.1], ["In", 0.0, -1.9, 3.14]], "0": [["O", -1.82, 1.05, 0.01], ["O", 1.82, 1.05, 0.01], ["O", 0.0, -2.1, 0.01], ["O", -0.01, 0.0, 2.16], ["O", -0.01, 0.0, -2.19], ["Zn", 1.69, 0.98, -2.53], ["Zn", 0.0, -1.96, -2.53], ["Zn", -1.71, 0.98, -2.53], ["Ga", 3.36, 0.0, 0.04], ["Ga", 1.68, -2.91, 0.04], ["Ga", -1.68, 2.91, 0.05], ["Ga", -3.36, 0.0, 0.05], ["Ga", 1.68, 2.91, 0.06], ["Ga", -1.68, -2.91, 0.05], ["In", 1.66, 0.96, 3.11], ["In", 0.0, -1.92, 3.11]]}}}, "notes": {"on all the methods": ["Charges from +2 to −2 were calculated, in a supercell of 63 atoms whose images lie 9.9 Å apart. There, at one mean-value k-point, away from Γ, VASP relaxed 39 defect structures with PBEsol, and then, with r²SCAN, the best at each charge that the defect held. A relaxation stops, often at its first step in the second functional, once it is predicted to gain under 4 meV more in the first or 8 meV in the second (16 after its first step), and that gain is counted. One that runs out of steps may have up to 50 meV left. The size correction (after Kumagai and Oba) uses a static permittivity of 9.4 to 13.0 by axis. Of the structures in PBEsol, 4 began from random distortions, at a charge of 0. Where PBEsol left other forms near the best there, the lowest few were relaxed in r²SCAN too. Last, at +2, 13 in PBEsol began with two of the host's O atoms joined, which led to a lower state at a charge of +2. That stage, with its finds carried to nearby charges, lowered the first supercell's own state by 0.76 eV at +2.", "An electron that might trap itself beside it wasn't sought.", "Only the nearest neighbours are listed, so longer bonds may be left out.", "Every value leaves out spin–orbit coupling, which in r²SCAN narrows the host's gap by 0.02 eV (1%).", "The host was relaxed with its symmetry kept. On a coarser k-mesh that both codes took, VASP's gap with the supercell's PAW files differs from our DFT code's in HSE06 by −0.051 eV (−1.7%), and in DD-RSH-CAM by −0.065 eV (−1.5%). The conduction-band bottom is set by our DFT code's gap, so depths below it from VASP's cells would change by as much against VASP's own.", "DD-RSH-CAM's share of exact exchange comes from the electronic permittivity in r²SCAN, and wasn't made self-consistent. Fitted to the screening in the random-phase approximation on r²SCAN's bands, its inverse range is 1.45 Å⁻¹.", "The search can still miss a lower structure. In 91 settled defects of a random sample, twelve further random starting structures at each charge that they held lowered the least energy at some Fermi level by over 0.1 eV in 11, in r²SCAN's first supercell. The median of those falls was 0.4 eV (17% of the gap), and the largest 1.9 eV. Counting unstable charges too, 27 of 424 states fell by over 0.1 eV. This record's values include no such further random structures.", "To scale any error here, 0.1 eV is 3.3% of this crystal's gap in HSE06. The tests and other runs of ours that the methods' notes cite mostly used earlier builds of the programs."], "on r²SCAN": ["Aligned by the mean electrostatic potential, HSE06's valence-band top lies 0.96 eV below r²SCAN's, and its conduction-band bottom 0.32 eV above r²SCAN's, whose gap is 1.76 eV with the supercell's settings. Unless it is said below, a deep level stays put while those edges move, so its depth changes by that edge's shift.", "With r²SCAN, VASP also relaxed the states that are stable or nearly so in a larger supercell, of 175 atoms whose images lie 12.8 Å apart, and corrected them likewise. That changed their energies by −0.02 eV at +1 with the hole trapped and −0.10 eV at 0. The results include those changes, while the structures and the relaxation that follows a capture are the first cell's. Any other charge takes the change of the nearest one that was repeated without a trapped carrier. Counting from the valence-band top, the first cell alone gave (+1/0) at 0.32 eV. Not all of that is settled. A still larger cell might move the formation energy by up to as much again, either way.", "At a charge of 0, it has 5 O at 2.10 to 2.19 Å, where Ga had 5 O at 1.91 to 1.97 Å. At a charge of +1 the defect has the localised hole. 27% of its orbital is on one Zn, with 47% in all on four O nearby. The Zn's 4 bonds to O, of 1.95 to 1.99 Å, shorten by 0.01 Å.", "At a charge of +2 it or the atoms near it can rearrange, but the best such structure that was found misses being stable by 0.36 eV where it comes nearest: it has 5 O at 2.08 to 2.29 Å, where Ga had 5 O at 1.91 to 1.97 Å, and one O atom has moved 0.8 Å away from the defect's site, and two O have formed a bond of 1.54 Å.", "These energies put the crystal 22 meV per atom above its competing phases of other formulas, which is within the functional's error, so it is taken as level with them, which narrows the chemical potentials' range or fixes them.", "The following capture's numbers are only for information, and aren't settled, since the energy of one of its two charges isn't. At a charge of +1 the defect can capture an electron from the conduction-band bottom, which frees 2.78 eV. The atoms then move, by 2.4 amu^½ Å in mass-weighted distance, and give 0.69 eV to phonons, so the emission peaks at 2.09 eV. Of that relaxation, 0.28 eV is the correction for the cell's size, mostly for the ions' polarisation beyond it. The motion and its forces are only those within the cell. By the forces that set off that motion, the phonons' mean energy is 55 meV, and so the Huang–Rhys factor is 12. That makes the band 0.46 eV wide at half its height in the cold, and 0.52 eV at 300 K. The two states' parabolas cross 1.6 eV up, which is the classical barrier to capture without light. Any error in HSE06's gap passes into these energies.", "The 4f electrons of Er are held in the core, so any band edge, level or trapping that they would bring is left out.", "A hole traps itself beside it by 0.25 eV, and in the perfect crystal by perhaps 0.25 eV, so the defect hardly binds it, and the energy and levels at a charge of +1 aren't counted.", "These numbers aren't settled, and are only for information. With the Fermi level at the valence-band top, the formation energy came out at 1.23 eV at a charge of +2 and 0.87 eV at +1. A localised carrier's energy is from an orbital of the distorted cell without it, and moves with its band edge from r²SCAN to HSE06. Counted from the valence-band top, the runs put the level (+1/0) at 0.25 eV.", "O₂ is taken as no richer than at 1000 K and 1 bar, and all else is at 0 K.", "In GaN, two holes that spread as far over their neighbours as this one still came out about 0.2 eV too deep, or 6% of its gap, in the larger supercell. HSE06 often makes so wide a gap too narrow, by a few tenths of an eV or, in the widest, by over 2 eV, so levels may lie further from one edge or both than is given, and one just inside the true gap may be missed. The edges' error also passes into the formation energies of charged states, and of those with a shallow or localised carrier.", "The chemical potentials rest on energies at 0 K in r²SCAN, by our DFT code, of the elements, the host and any competing phases, each relaxed within its symmetry and searched for lower magnetic states in small cells. Those phases were picked from lists of known and predicted crystals by earlier calculations and learned potentials' estimates, so one may have been missed. Unmeasured cells that seem to be only the host with a little of the guest weren't counted.", "The formation energy depends only on the difference between the two chemical potentials, and other pairs may give the same.", "In our DFT code's runs too the 4f electrons of Er were held in the core, which can put a potential that is counted from the metal some tenths of an eV off."], "on HSE06": ["Our DFT code then relaxed the perfect cell and three of the defect's structures in HSE06, on the same lattice. The perfect cell's atoms moved by up to 0.01 Å, which gained 0.02 eV, and the defect's structures were given the same moves beforehand. The valence-band top and the gap of 3.06 eV are HSE06's by our DFT code for the crystal's own cell, whose atoms were relaxed likewise, but on a k-mesh and with its symmetry kept. That widened the gap by 0.03 eV.", "The study in r²SCAN has these doubts. A hole traps itself beside it by 0.25 eV, and in the perfect crystal by perhaps 0.25 eV, so the defect hardly binds it, and the energy and levels at a charge of +1 aren't counted. The hybrid started only from its structures, so a level beside a charge of +1 isn't settled here either.", "At each structure's end our DFT code searched for a lower electronic state, with the net spin free. The atoms were held in that search, so it can miss a state that is lower only once they have moved. For the states that count it found none more than 0.03 eV lower.", "With r²SCAN, VASP also relaxed the states that are stable or nearly so in a larger supercell, of 175 atoms whose images lie 12.8 Å apart, and corrected them likewise. That changed their energies by −0.02 eV at +1 and −0.10 eV at 0. HSE06 wasn't run in that cell, and its energies at those charges are given the same changes. Any other charge takes the change of the nearest one that was repeated without a trapped carrier. Where its own hole is spread and not trapped, that state takes the change of the one without it.", "As the Fermi level rises through the gap, the defect's charge seems to go from +2 to 0. (+2/0) isn't settled, and came out 0.11 eV above the valence-band top and 2.95 eV below the conduction-band bottom. It takes more than one electron at once (negative U), and there the charge +1 lies 0.15 eV higher. No negative state was found to be stable in the gap.", "Counting from the valence-band top, the study from r²SCAN's energies, in HSE06's gap of 3.03 eV on r²SCAN's structure, has (+1/0) at 0.25 eV. That study's energy at a charge of +1 isn't plain r²SCAN's, whose self-interaction tends to spread a carrier. The trapped hole's energy is taken from its orbital, as calculated in the same structure without that carrier. Not all of that study's levels are settled.", "At a charge of 0, it has 5 O at 2.10 to 2.19 Å, where Ga had 5 O at 1.91 to 1.97 Å. At a charge of +2, it has 5 O at 2.09 to 2.30 Å, where Ga had 5 O at 1.91 to 1.97 Å, and 2 O atoms have moved 0.6 to 0.8 Å off their sites, and two O have formed a bond of 1.46 Å.", "The defect's own relaxation in HSE06 gained 0.11 eV at +2, 0.04 eV at +1 and 0.02 eV at 0.", "The following capture's numbers are only for information, and aren't settled, since one of its two states isn't counted as stable. At a charge of +2 the defect can capture an electron from the conduction-band bottom, which frees 2.80 eV. Its luminescence isn't settled, since with the atoms held the charge of +1 didn't stay on the defect, so these numbers are only for information. The atoms then move, by 8.1 amu^½ Å in mass-weighted distance, and give 3.45 eV to phonons, which is more than that, so it gives off no light. Of that relaxation, 0.19 eV is the correction for the cell's size, mostly for the ions' polarisation beyond it. The motion and its forces are only those within the cell. By the forces that set off that motion, the phonons' mean energy is 5 meV, and so the Huang–Rhys factor is 692. The two states' parabolas cross 0.03 eV up, which is the classical barrier to capture without light. Any error in HSE06's gap passes into these energies. This capture is at the level (+2/+1), 0.26 eV above the valence-band top and 2.80 eV below the conduction-band bottom. That isn't among the levels above, since the state at a charge of +1 misses being stable by 0.15 eV where it comes nearest. In that state, with one unpaired electron and 55% of the atoms' spin on three O, it has 5 O at 2.09 to 2.22 Å, where Ga had 5 O at 1.91 to 1.97 Å.", "The 4f electrons of Er are held in the core, so any band edge, level or trapping that they would bring is left out. That near the valence-band top, and at so high a charge, (+2/0) may not lie in the gap at all, given the error of the correction for the cell's size.", "HSE06 often makes so wide a gap too narrow, by a few tenths of an eV or, in the widest, by over 2 eV, so levels may lie further from one edge or both than is given, and one just inside the true gap may be missed.", "At a charge of +2, some of the holes are in a bond between the host's own O atoms. In HSE06 the lowest such bond that we found in the perfect crystal, calculated likewise, has its own level (+2/0) 0.03 eV above the valence-band top.", "This Er has no valence electron left to give once the defect's charge is 0, so at +2 the further holes are on the host's atoms."], "on DD-RSH-CAM": ["Our DFT code then relaxed the perfect cell and three of the defect's structures in DD-RSH-CAM, on the same lattice. The perfect cell's atoms moved by up to 0.02 Å, which gained 0.06 eV, and the defect's structures were given the same moves beforehand. The valence-band top and the gap of 4.49 eV are DD-RSH-CAM's by our DFT code for the crystal's own cell, whose atoms were relaxed likewise, but on a k-mesh and with its symmetry kept. That widened the gap by 0.06 eV. DD-RSH-CAM's share of exact exchange falls from 100% at short range to 24% at long range, which is the inverse of the crystal's electronic permittivity, and is half way between at 0.3 Å.", "The study in r²SCAN has these doubts. A hole traps itself beside it by 0.25 eV, and in the perfect crystal by perhaps 0.25 eV, so the defect hardly binds it, and the energy and levels at a charge of +1 aren't counted. The hybrid started only from its structures, so a level beside a charge of +1 isn't settled here either.", "At each structure's end our DFT code searched for a lower electronic state, with the net spin free. The atoms were held in that search, so it can miss a state that is lower only once they have moved. For the states that count it found none more than 0.03 eV lower.", "With r²SCAN, VASP also relaxed the states that are stable or nearly so in a larger supercell, of 175 atoms whose images lie 12.8 Å apart, and corrected them likewise. That changed their energies by −0.02 eV at +1 and −0.10 eV at 0. DD-RSH-CAM wasn't run in that cell, and its energies at those charges are given the same changes. Any other charge takes the change of the nearest one that was repeated without a trapped carrier. Where its own hole is spread and not trapped, that state takes the change of the one without it.", "As the Fermi level rises through the gap, the defect's charge seems to go from +2 to 0. (+2/0) isn't settled, and came out 1.20 eV above the valence-band top and 3.29 eV below the conduction-band bottom. It takes more than one electron at once (negative U), and there the charge +1 lies 0.30 eV higher. No negative state was found to be stable in the gap.", "Counting from the valence-band top, the study from r²SCAN's energies, in HSE06's gap of 3.0 eV, has (+1/0) at 0.25 eV. That puts (+1/0) 2.78 eV below HSE06's conduction-band bottom. That study's energy at a charge of +1 isn't plain r²SCAN's, whose self-interaction tends to spread a carrier. The trapped hole's energy is taken from its orbital, as calculated in the same structure without that carrier. Not all of that study's levels are settled.", "At a charge of 0, it has 5 O at 2.11 to 2.19 Å, where Ga had 5 O at 1.91 to 1.96 Å. At a charge of +2, it has 5 O at 2.09 to 2.29 Å, where Ga had 5 O at 1.91 to 1.96 Å, and 2 O atoms have moved 0.7 to 0.8 Å off their sites, and two O have formed a bond of 1.45 Å.", "The defect's own relaxation in DD-RSH-CAM gained 0.19 eV at +2, 0.42 eV at +1 and 0.02 eV at 0.", "The following capture's numbers are only for information, and aren't settled, since one of its two states isn't counted as stable. At a charge of +2 the defect can capture an electron from the conduction-band bottom, which frees 2.99 eV. Its luminescence isn't settled, since with the atoms held the charge of +1 didn't stay on the defect, so these numbers are only for information. The atoms then move, by 8.1 amu^½ Å in mass-weighted distance, and give 3.44 eV to phonons, which is more than that, so it gives off no light. Of that relaxation, 0.20 eV is the correction for the cell's size, mostly for the ions' polarisation beyond it. The motion and its forces are only those within the cell. By the forces that set off that motion, the phonons' mean energy is 4 meV, and so the Huang–Rhys factor is 825. The two states' parabolas cross 0.01 eV up, which is the classical barrier to capture without light. Any error in DD-RSH-CAM's gap passes into these energies. This capture is at the level (+2/+1), 1.50 eV above the valence-band top and 2.99 eV below the conduction-band bottom. That isn't among the levels above, since the state at a charge of +1 misses being stable by 0.30 eV where it comes nearest. In that state, with one unpaired electron and 74% of the atoms' spin on one O, it has 5 O at 2.09 to 2.23 Å, where Ga had 5 O at 1.91 to 1.96 Å.", "The 4f electrons of Er are held in the core, so any band edge, level or trapping that they would bring is left out.", "In our tests on oxides of Zn, Cd or main-group metals, DD-RSH-CAM's gap was usually wider than the measured one, in nine of them by 0.7 eV on average. So this gap may be too wide, and levels may lie nearer one edge or both than is given.", "At a charge of +2, some of the holes are in a bond between the host's own O atoms. In DD-RSH-CAM the lowest such bond that we found in the perfect crystal, calculated likewise, has its own level (+2/0) 1.17 eV above the valence-band top.", "This Er has no valence electron left to give once the defect's charge is 0, so at +2 the further holes are on the host's atoms."]}, "run_times": ["HSE06 single point, with a search for lower states, in our DFT code, 2 runs (63 atoms): 171 to 499 s each on 8 vCPUs (AMD EPYC, Intel Xeon).", "HSE06 relaxation, with a search for lower states, in our DFT code, 2 runs (63 atoms): 124 to 413 s each on 8 vCPUs (AMD EPYC, Intel Xeon).", "HSE06 band edges of the host in our DFT code (7 atoms): 11 s on 16 vCPUs (AMD EPYC).", "HSE06 relaxation of the host's own cell in our DFT code (7 atoms): 36 s on 8 vCPUs (AMD EPYC).", "HSE06 band edges of the host in our DFT code (7 atoms): 19 s on 8 vCPUs (AMD EPYC).", "HSE06 relaxation, with a search for lower states, in our DFT code, 2 runs (63 atoms): 22 to 29 s each on one H200.", "DD-RSH-CAM single point, with a search for lower states, in our DFT code, 2 runs (63 atoms): 296 to 439 s each on 8 vCPUs (AMD EPYC).", "DD-RSH-CAM relaxation, with a search for lower states, in our DFT code, 3 runs (63 atoms): 214 to 1,157 s each on 8 vCPUs (AMD EPYC, Intel Xeon).", "DD-RSH-CAM band edges of the host in our DFT code (7 atoms): 19 s on 16 vCPUs (AMD EPYC).", "DD-RSH-CAM relaxation of the host's own cell in our DFT code (7 atoms): 60 s on 8 vCPUs (AMD EPYC).", "DD-RSH-CAM band edges of the host in our DFT code (7 atoms): 63 s on 8 vCPUs (Intel Xeon).", "DD-RSH-CAM relaxation, with a search for lower states, in our DFT code, 2 runs (63 atoms): 31 to 49 s each on one H200.", "HSE06 single point of a reference in our DFT code, 2 runs (2 to 4 atoms): 30 to 37 s each on 8 vCPUs (AMD EPYC).", "r²SCAN single point, with a search for lower states, in our DFT code, 3 runs (63 atoms): 30 to 34 s each on 8 vCPUs (AMD EPYC).", "r²SCAN single point of a reference in our DFT code, 2 runs (2 to 4 atoms): 4 to 5 s each on 8 vCPUs (AMD EPYC)."]}